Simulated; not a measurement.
{"property": "binding energies and charge levels of a defect pair", "host": "wurtzite AlN", "formula": "AlN", "space_group": "P6_3mc", "defect": "S on a site of N next to Sc on a site of Al", "symbol": "S_N–Sc_Al", "method": "The defects' values and the gaps are calculated by DFT, and not measured. The main ones are the hybrid HSE06's, with PBE0's and r²SCAN's beside them where those were obtained. The program is the DFT code, a plane-wave PAW code, at 420 eV, with one mean-value k-point in each supercell. In every functional the cell is held at r²SCAN's lattice, and the host's sites and the distances between them are r²SCAN's. At each charge r²SCAN relaxed many starts in the small cell (sites, bonds made or broken, spins and random moves), and the best of those in the main cell. HSE06 then relaxed the best few at the charges that might be stable, with further starts where a carrier might settle on one atom. PBE0, whose gap is wider, relaxed HSE06's lowest states again. Charged cells have Kumagai and Oba's correction (Phys. Rev. B 89, 195205), by our own code, with the static permittivity. Band edges are the perfect crystal's in the same functional, a hybrid's from a coarse mesh plus r²SCAN's change to a fine one, and they aren't shifted to the measured gap. As a check of the size, r²SCAN's lowest structures were relaxed again in the large cell. There is no spin–orbit coupling, dispersion term or vibrational energy. Each run's spin is collinear and fixed. Open shells with no net spin were tried only on dangling bonds in a covalent crystal, or where some moments had turned over by themselves. Holes on separate anions were mostly tried only with parallel spins, so their net spin is undecided.", "known_error": "Against 60 measured levels of pairs, most of them in Si and none a deep one in an oxide, this method's HSE06 missed by 0.09 eV on average and by at most 0.42, so close levels or spins may be in the wrong order, and 14 of the 60 came out metastable or at or beyond a band's edge. Against 18 measured binding energies HSE06 missed by 0.21 eV on average and by at most 0.74, nearly always binding too strongly. Other functionals' values weren't checked against measurements. Levels in wide-gap oxides and nitrides are probably less sure, since they move with the share of exact exchange. The large cell moved about 95% of r²SCAN's levels and bindings by 0.09 eV or less, though it tends to move a layered host's further. Searching 61 defects again, with three times the random moves, found a lower state in HSE06 for 5 of them, by 0.2 to 0.5 eV, and at 7 of 183 stable charges.", "definitions": "The two parts are nearest neighbours of their kinds of site, and an interstitial lies beside its partner or on an atom beside it. A binding energy is the separate parts' energy less the pair's, so it's positive where they attract. At a fixed charge the parts share it in the cheapest way that their counted states allow, which may leave a hole (h⁺) or an electron (e⁻) to the crystal. At a given Fermi level each has its own stable charge, and electrons come and go at that level. A neutral defect is the lowest of its neutral state and its charged ones with their carriers given to the crystal, at the band's edge or self-trapped. Each charge has the lowest sites, shape and spin that were found for it, so a level may join states on unlike sites. Levels are thermodynamic. Stable charges, structures and unlabelled values are HSE06's. A level at or just beyond an edge is of a localised state, and may lie inside the real gap, above all where HSE06's is too narrow. Another functional's values are for the same charges, from its own valence band, and may lie outside its own gap. They're left out where no such state was obtained in it, or its lowest isn't counted. A state isn't counted if a carrier has over 30% of its weight spread on the far half of the atoms, so shallow, hydrogen-like levels are missing, and such a donor or acceptor shows as charged across the gap. Nor is one in which the host breaks down at an extreme charge, by joining its anions with more holes than the parts bring or by further atoms leaving their sites, though most that have a milder charge's shape do count, as do most pairs with v_O at +2. Such states weren't searched in full. A state's energy is its cell's less the perfect cell's, with its electrons exchanged at the valence band's top and no reservoir for its atoms. Its nearest atoms are in Å from its middle. An atom's moment is the spin in its share of the cell, which can be a neighbour's dangling bond's. A small v is a vacancy.", "notes_with_values_in_HSE06_unless_they_name_another_method": [], "band_gap_eV": {"HSE06": 5.6, "PBE0": 6.32, "r2SCAN": 4.88}, "binding_energies": {"at_fixed_charge": [{"reaction": "S_N(+1) + Sc_Al(0) → S_N–Sc_Al(+1)", "binding_eV": {"HSE06": 0.02, "PBE0": 0.02, "r2SCAN": 0.03, "r2SCAN_in_the_large_cell": 0.05}}, {"reaction": "S_N(0) + Sc_Al(0) → S_N–Sc_Al(0)", "binding_eV": {"HSE06": 0.43, "PBE0": 0.43, "r2SCAN": 0.37, "r2SCAN_in_the_large_cell": 0.42}}], "by_fermi_level_in_HSE06": [{"fermi_level": "the valence band's top", "reaction": "S_N(+1) + Sc_Al(0) → S_N–Sc_Al(+1)", "binding_eV": {"HSE06": 0.02}}, {"fermi_level": "mid-gap", "reaction": "S_N(+1) + Sc_Al(0) → S_N–Sc_Al(+1)", "binding_eV": {"HSE06": 0.02}}, {"fermi_level": "the conduction band's bottom", "reaction": "S_N(0) + Sc_Al(0) → S_N–Sc_Al(0)", "binding_eV": {"HSE06": 0.43}}], "between_neutral_defects_in_HSE06": {"binding_eV": {"HSE06": 0.43}, "with_their_carriers_in_the_crystal": []}, "further_apart_in_r2SCAN": {"charge": 1, "about": "Some pairings beyond nearest neighbours, on the nearest pair's kinds of site, each relaxed once at its spin, with no search. A negative energy means that it's bound more strongly.", "pairings": [{"sites_apart_Å": 3.08, "energy_above_the_nearest_pair_eV": {"r2SCAN": -0.23}}, {"sites_apart_Å": 3.64, "energy_above_the_nearest_pair_eV": {"r2SCAN": -0.07}}, {"sites_apart_Å": 3.64, "energy_above_the_nearest_pair_eV": {"r2SCAN": -0.02}}, {"sites_apart_Å": 4.37, "energy_above_the_nearest_pair_eV": {"r2SCAN": 0.1}}, {"sites_apart_Å": 4.37, "energy_above_the_nearest_pair_eV": {"r2SCAN": 0.11}}]}}, "stable_charges_in_HSE06": [1, 0], "charge_transition_levels": [{"transition": "(+1/0)", "above_valence_band_eV": {"HSE06": 4.88, "PBE0": 5.27, "r2SCAN": 4.31, "r2SCAN_in_the_large_cell": 4.31}, "below_conduction_band_in_HSE06_eV": 0.72}], "levels_at_or_just_beyond_an_edge_in_HSE06": [{"transition": "(0/-1)", "above_valence_band_eV": {"HSE06": 5.7, "PBE0": 6.08, "r2SCAN": 5.06, "r2SCAN_in_the_large_cell": 5.08}, "below_conduction_band_in_HSE06_eV": -0.1, "below_conduction_band_in_PBE0_eV": 0.24}], "parts_alone": {"S_N": {"stable_charges_in_HSE06": [1, 0], "charge_transition_levels": [{"transition": "(+1/0)", "above_valence_band_eV": {"HSE06": 5.29, "PBE0": 5.67, "r2SCAN": 4.65, "r2SCAN_in_the_large_cell": 4.67}, "below_conduction_band_in_HSE06_eV": 0.3}], "levels_at_or_just_beyond_an_edge_in_HSE06": [{"transition": "(0/-1)", "above_valence_band_eV": {"HSE06": 5.71, "PBE0": 6.09, "r2SCAN": 5.27, "r2SCAN_in_the_large_cell": 5.22}, "below_conduction_band_in_HSE06_eV": -0.11, "below_conduction_band_in_PBE0_eV": 0.24}]}, "Sc_Al": {"stable_charges_in_HSE06": [0], "charge_transition_levels": [], "levels_at_or_just_beyond_an_edge_in_HSE06": [{"transition": "(0/-1)", "above_valence_band_eV": {"HSE06": 5.73, "PBE0": 6.12, "r2SCAN": 5.12, "r2SCAN_in_the_large_cell": 5.1}, "below_conduction_band_in_HSE06_eV": -0.14, "below_conduction_band_in_PBE0_eV": 0.21}]}}, "states": [{"method": "HSE06", "charge": 1, "stable_for_fermi_levels_eV": [0.0, 4.88], "net_spin_μB": 0, "structure": "One S lies on a 4-fold site of N, with 3 Al at 2.21 Å and 1 Sc at 2.42 Å. One Sc lies 0.57 Å from a 4-fold site of Al, with 4 N at 2.01 to 2.38 Å and 1 S at 2.42 Å. Those two atoms are 2.42 Å apart.", "energy_eV": {"HSE06": -2117.329}, "of_which_Kumagai_Oba_correction_eV": 0.341, "nearest_atoms": ["S 0.00 0.00 1.21", "Sc 0.00 0.00 -1.21", "N -1.74 1.01 -1.33", "N 1.74 1.01 -1.33", "N 0.00 -2.01 -1.33", "Al 1.80 1.04 1.94", "Al -1.80 1.05 1.94", "Al 0.00 -2.08 1.94", "N 0.00 0.00 -3.59"]}, {"method": "HSE06", "charge": 0, "stable_for_fermi_levels_eV": [4.88, 5.6], "net_spin_μB": 1, "structure": "One Sc lies 0.55 Å from a 4-fold site of Al, with 4 N at 2.04 to 2.45 Å and 1 S at 2.39 Å. One S lies on a 4-fold site of N, with 3 Al at 2.19 Å and 1 Sc at 2.39 Å. Those two atoms are 2.39 Å apart. Its largest moments, in μB, are 0.53 on Sc.", "energy_eV": {"HSE06": -2112.448}, "of_which_Kumagai_Oba_correction_eV": 0, "nearest_atoms": ["Sc 0.00 0.05 -1.19", "S 0.00 -0.05 1.19", "N 1.81 0.98 -1.38", "N -1.81 0.98 -1.38", "N 0.00 -2.08 -1.34", "Al 1.78 0.99 1.93", "Al -1.78 0.99 1.93", "Al 0.00 -2.11 1.93", "N 0.00 -0.04 -3.65"]}, {"method": "HSE06", "charge": -1, "stable_for_fermi_levels_eV": null, "net_spin_μB": 2, "structure": "One Sc lies 0.51 Å from a 4-fold site of Al, with 4 N at 2.04 to 2.49 Å and 1 S at 2.40 Å. One S lies on a 4-fold site of N, with 3 Al at 2.19 to 2.29 Å and 1 Sc at 2.40 Å. Those two atoms are 2.40 Å apart. Its largest moments, in μB, are 0.54 on Sc and 0.28 on Al.", "energy_eV": {"HSE06": -2106.75}, "of_which_Kumagai_Oba_correction_eV": 0.036}, {"method": "HSE06", "charge": -2, "stable_for_fermi_levels_eV": null, "net_spin_μB": 3, "structure": "One Sc lies 0.44 Å from a 4-fold site of Al, with 4 N at 2.11 to 2.59 Å and 1 S at 2.37 Å. One S lies on a 4-fold site of N, with 3 Al at 2.17 to 2.24 Å and 1 Sc at 2.37 Å. Those two atoms are 2.37 Å apart. Its largest moments, in μB, are 0.78 on Sc, 0.31 on Al and 0.18 on S.", "energy_eV": {"HSE06": -2100.616}, "of_which_Kumagai_Oba_correction_eV": 0.454}], "search": {"charges_tried": [-3, -2, -1, 0, 1, 2, 3], "r2SCAN_relaxations_in_the_small_cell": 373, "r2SCAN_relaxations_in_the_main_cell": 42, "HSE06_relaxations": 12}, "host_crystal": {"lattice": "relaxed in r²SCAN", "primitive_cell_Å": ["3.1066 0.0000 0.0000", "-1.5533 2.6904 0.0000", "0.0000 0.0000 4.9785"], "atoms_Å": ["Al 0.0000 1.7936 0.0010", "Al 1.5533 0.8968 2.4902", "N 0.0000 1.7936 1.9008", "N 1.5533 0.8968 4.3900"], "static_permittivity_in_r2SCAN_xx_yy_zz": [7.7, 7.7, 9.1], "supercells": {"small": {"atoms": 72, "nearest_image_Å": 9.6}, "main": {"atoms": 160, "nearest_image_Å": 12.4, "matrix": [[-4, 0, 0], [1, -2, 2], [2, 5, 0]], "k_point": [0.188, 0.145, 0.25]}, "large": {"atoms": 320, "nearest_image_Å": 15.9}}}, "run_times": ["search of many r²SCAN relaxations, four at a time, in the small cell, 10 runs (72 atoms): 322 to 1,757 s each on 16 vCPUs (AMD EPYC, Intel Xeon).", "r²SCAN relaxation, in the main cell, 49 runs: 26 to 259 s each on 8 vCPUs (AMD EPYC, Intel Xeon).", "HSE06 band edges, in the primitive cell (4 atoms): 8 s on 32 vCPUs (AMD EPYC).", "r²SCAN band edges, in the primitive cell, 2 runs (4 atoms): 6 to 10 s each on 32 vCPUs (AMD EPYC).", "HSE06 relaxation, in the main cell, 13 runs: 5 to 12 s each on one H100.", "r²SCAN relaxation, in the large cell: 29 s on 32 vCPUs (AMD EPYC).", "r²SCAN relaxation, in the large cell, 3 runs: 5 to 8 s each on one H100.", "PBE0 relaxation, in the main cell, 4 runs: 4 to 7 s each on one H100.", "PBE0 band edges, in the primitive cell (4 atoms): 9 s on 32 vCPUs (AMD EPYC)."]}